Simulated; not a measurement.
{"formula": "ScRh4ZnIn2", "space_group": "P4/mmm", "property": "optical response and colour of a metal", "method": {"name": "r²SCAN", "program": "dft", "known_error": "In our tests on 21 metals, its reflectance near 633 nm missed the measured one by 4 percentage points in the median, but by 19 to 28 in copper, TiN and AuAl₂, and in an earlier test by 38 in VN."}, "notes": ["The spectrum is that of independent particles, without local fields or spin–orbit coupling. The free electrons' damping isn't calculated, but taken as 0.1 eV. The transitions between bands are smeared by 0.1 eV, and their lifetimes, which would smooth peaks and dips, are left out.", "A reflectance is a flat surface's at normal incidence, and the colour is that of its mirror reflection in daylight. They and ε are means over polarisations. The film is free-standing and has that mean ε, and the sunlight is AM1.5G. The sphere is far smaller than the wavelength, and a value for a range is a mean over photon energy.", "The lowest plasmon is taken as the first energy at which ε₁ rises through zero with an ε₂ under 2, or under 5 if that zero is sharp. The strongest peak of energy loss can lie far higher. Over 8 eV ε₁ often grazes zero, so the plasmon can be many eV wide, and another zero could have counted. Its energy hasn't been tested against measurement."], "structure": {"cell": {"a": 4.442, "c": 6.321}, "sites": [["Sc", "1a", 0, 0, 0], ["Rh", "4i", 0, 0.5, 0.2581], ["Zn", "1d", 0.5, 0.5, 0.5], ["In", "1b", 0, 0, 0.5], ["In", "1c", 0.5, 0.5, 0]], "relaxed_in": "r²SCAN", "starting_structure": "a calculated one from the Open Quantum Materials Database"}, "values": {"unscreened_plasma_energy_of_free_electrons_eV": 3.66, "least_unscreened_plasma_energy_over_polarisations_eV": 3.56, "polarisation_of_plasmon_and_onset": "none, as they are those of the mean ε", "lowest_plasmon_eV": 13.03, "interband_onset_eV": null, "reflectance_percent": {"450 nm": 49, "550 nm": 52, "633 nm": 54, "650 nm": 53}, "permittivity_at_633_nm": {"ε1": 3.3, "ε2": 23}, "interband_ε2": {"0.5 eV": 23, "0.75 eV": 25, "1 eV": 28, "1.25 eV": 25, "1.5 eV": 25, "2 eV": 22, "3 eV": 14, "5 eV": 10}, "colour_CIELAB": {"L*": 77, "a*": 1, "b*": 3, "C*": 3}, "sunlight_absorbed_by_an_opaque_piece_percent": 47, "daylight_through_a_10_nm_film_percent": 23, "width_of_hyperbolic_range_eV": 0.0, "absorption_of_a_small_sphere_in_water_um2_per_um3": {"400 to 700 nm": 14, "700 to 1350 nm": 4.8}, "mean_interband_ε2_from_800_to_2500_nm": 25}, "ground_state": {"method": "r²SCAN", "program": "dft", "energy_above_hull_meV_per_atom": 0, "magnetic_order": "none"}, "notes_on_the_results": {"notes": ["The free electrons' plasma energy is 3.66 eV (3.7 across c and 3.6 along c). The mean ε₁ first rises through zero at 0.64 eV, but with an ε₂ of 28 that is too damped to count as a plasmon. The lowest zero that is sharp, or has little loss, is the plasmon at 13.03 eV.", "Up to 8 eV, the mean ε₂ of the transitions between bands has a local peak of 28 at 1.0 eV. It is already over 1 at 0.3 eV, the lowest energy that is looked at, so no onset is given. A clear window, in which it stays under 1 just above the plasmon, is looked for only where the plasmon lies under 5 eV.", "At 633 nm, depending on the polarisation, it reflects 54% across c and 52% along c, a contrast of 2 points.", "The absorption of a small sphere of it in water has no strong, clear peak between 0.5 and 5 eV, but rises to 47 μm² per μm³ by 5 eV. The sphere's plasmon needs ε₁ near −3.5 and a small ε₂.", "From 2.71 eV to 3.86 eV, ε₁ is negative for one polarisation and positive for another, and that is the widest of several such stretches. But to count as hyperbolic it has to be larger in size than ε₂ in both, and no such range is 0.05 eV wide. Within that stretch it comes nearest at 3.46 eV, where ε is 1.9 + 11i across c and −1.8 + 11i along c."]}, "run_times": {"this_property": ["r²SCAN single point with independent-particle optics (8 atoms, 490 k-points, 64 empty bands): 31 min on 4 vCPUs (AMD EPYC)."]}}